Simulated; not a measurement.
{"compound": "Nb(acac)(OEt)4", "formula": "C13H27NbO6", "g_per_mol": 372.3, "ligands_with_charges_guessed_from_their_bond_lengths": {"acac": "CC(=O)C=C(C)[O-], bound by 2 O in the start", "OEt": "CC[O-], bound by 1 O in the start"}, "crystal": "This packing is hypothetical. The start is the measured structure of Ta(acac)(OEt)4 (at 295 K, Werndrup et al., 2004, doi:10.1039/b306282a; COD 7204695), with its Ta replaced by Nb. A real crystal of the compound, if there is one, may pack or join in another way, which would probably make it less volatile. As it's used here, it's in P2_1/c and is made of molecules, with 4 C13H27NbO6 in a primitive cell.", "method": "Plane-wave PAW DFT in VASP 6.6.1, at 520 eV, without spin–orbit coupling. rev-vdW-DF2 relaxed the crystal, with its cell and in its starting symmetry unless a mode at Γ proved clearly unstable, and the free molecule. r²SCAN-D4, r²SCAN+rVV10 and, in all but the dearest crystals, PBE0-D4 are single points on those structures. The compound is taken to stay this crystal and to evaporate whole: melting, other crystal forms, the loss of a ligand and decomposition weren't calculated, so a value doesn't show that it can be sublimed. Each molecule is in a cube that keeps it over 9 Å from its images, with a dipole correction. The crystal's k-mesh is 2×1×2 for its energies, in a primitive cell of 8.3×14.8×14.1 Å, and repeats over at least 10.5 Å for its relaxation. PBE0's exact exchange is cut off at 7 Å in both phases. No larger or smaller molecule was tried in the vapour. Its vibrations weren't calculated, so it has no vapour pressure, and the crystal's stability is untested.", "known_errors": ["In a check against measurements, rev-vdW-DF2 met our marks for enthalpies and temperatures, but missed our mark for changes between like compounds. They're mostly halides, carbonyls, cyclopentadienyls and β-diketonates, with no amide or alkoxide. Some vibrations, single points and gases' shapes were redone after its first scores.", "On 69 measured crystals the enthalpy's mean error was 13% in rev-vdW-DF2, 13% in r²SCAN-D4, 19% in r²SCAN+rVV10 and 11% in PBE0-D4, with biases of +8%, +3%, +17% and +3%. Part of that is the measurements', as two of one compound differ by 13% on average, in the 39 that have several. In rev-vdW-DF2 the change between 92 like pairs was off by 14 kJ/mol (81% of its mean size), with the right sign in 40 of the 53 changes of 10 kJ/mol or more.", "On 29, the kelvins at which a measured pressure is reached were off by 8%, 12%, 8% and 12%, in that order of methods, and the pressures by a mean 1.0, 1.6, 1.0 and 1.7 powers of ten. For the 16 metal-organics, hypothetical packings included, log10 of the calculated pressure over the measured one averaged +1.2, +1.9, +0.1 and +2.4, and 9 M(acac)3's entropies of sublimation were 12 to 20% too high, which r²SCAN+rVV10's high enthalpies offset.", "Hypothetical packings were off by 24% in 25 enthalpies and 15% in 6 temperatures, in rev-vdW-DF2. The worst temperature, ZrBr4's, was off by -44%.", "A second DFT program, our DFT code, repeated 44 early crystals' static energies on the same structures. It differed by a mean 1.5% in r²SCAN+rVV10, but was always lower in rev-vdW-DF2: by 4 to 7% for compounds with carbon, and by up to 18% for halides.", "In small crystals, 680 eV (six tested) or finer grids (five) moved the static energies by 0.6% at most. Another 3 Å on the least vacuum and the mesh's least repeat (eleven) moved them by up to 0.3%, or 2% in SbI3. A larger cell for the vibrations moved six crystals' entropies by up to 1.6%, and their lowest optical modes by up to 7%, but in 39 whose first cell had forces of over 0.04 eV/Å it moved the entropy by up to 6%, and in 17 of those a low mode by 10 to 58%. ", "For a random 30 early molecules of over 35 atoms, a longer search of the gas's shapes, from another seed, gained at most 0.6 kJ/mol (0.3% of the static energy). "], "spin": {"net_unpaired_electrons": "0", "about": "The lowest that was found in r²SCAN, for the molecule in its starting shape. It's held in both phases, with the crystal's molecules parallel.", "others_in_kJ_per_mol_above_it": {"2": 224}}, "sublimation": [{"change": "Nb(acac)(OEt)4, crystal → Nb(acac)(OEt)4, gas", "static_energy_kJ_per_mol": {"rev-vdW-DF2": 131.0, "r²SCAN-D4": 119.5, "r²SCAN+rVV10": 137.9, "PBE0-D4": 110.3, "range": "27.6 kJ/mol, 22% of their mean size"}, "enthalpy_at_298_K_kJ_per_mol_guessed_as_2RT_less": {"rev-vdW-DF2": 126.0, "r²SCAN-D4": 114.6, "r²SCAN+rVV10": 132.9, "PBE0-D4": 105.3, "range": "27.6 kJ/mol, 23% of their mean size"}}], "parts_of_the_first_static_energy_kJ_per_mol": {"parting_the_rigid_molecules_in_rev-vdW-DF2": 138.4, "their_relaxing_in_the_gas_in_rev-vdW-DF2": -7.4, "the_D4_term_of_r²SCAN-D4": 66.3, "the_D4_term_of_PBE0-D4": 109.1}, "in_rev-vdW-DF2": {"mean_bonds_Å": {"relaxed_crystal": {"Nb–O": 1.993}, "gas": {"Nb–O": 1.998}}, "crystal": {"density_g_per_cm3": 1.424, "short_contacts_between_molecules_Å": {"O···H": 2.45, "C···C": 3.42, "H···H": 2.32, "Nb···C": 4.32}, "space_group": "P2_1/c", "hall_symbol": "-P 2ybc", "cell_Å_and_degrees": [8.319, 14.825, 16.285, 90.0, 120.141, 90.0], "fractional_sites": "Nb 0.1826 0.6701 0.7227; O 0.9890 0.5798 0.6169; O 0.1723 0.5675 0.8118; O 0.9679 0.7162 0.7244; O 0.3643 0.5888 0.7219; O 0.1667 0.7483 0.6260; O 0.3659 0.7297 0.8356; C 0.9619 0.4583 0.7049; C 0.9155 0.5043 0.6206; C 0.0864 0.4913 0.7959; C 0.7712 0.4664 0.5266; C 0.1231 0.4386 0.8822; C 0.6982 0.7647 0.7322; C 0.5834 0.4745 0.7336; C 0.1654 0.8487 0.5084; C 0.8110 0.6857 0.7286; C 0.3986 0.4949 0.7271; C 0.1802 0.7523 0.5427; C 0.6527 0.7819 0.9700; C 0.5339 0.7013 0.9163; H 0.8952 0.3935 0.6996; H 0.7075 0.4049 0.5352; H 0.8339 0.4511 0.4824; H 0.6629 0.5177 0.4882; H 0.0699 0.3693 0.8647; H 0.0551 0.4729 0.9169; H 0.2734 0.4384 0.9337; H 0.5786 0.7397 0.7372; H 0.6459 0.8066 0.6679; H 0.7847 0.8076 0.7943; H 0.6072 0.4011 0.7370; H 0.6986 0.5056 0.7977; H 0.5869 0.5013 0.6715; H 0.1811 0.8509 0.4452; H 0.2744 0.8913 0.5641; H 0.0289 0.8776 0.4894; H 0.7243 0.6430 0.6657; H 0.8583 0.6425 0.7922; H 0.3971 0.4671 0.7900; H 0.2835 0.4617 0.6638; H 0.3145 0.7221 0.5584; H 0.0678 0.7105 0.4871; H 0.6886 0.8219 0.9245; H 0.7827 0.7603 0.0331; H 0.5773 0.8260 0.9939; H 0.4985 0.6607 0.9622; H 0.6091 0.6562 0.8924"}, "gas": {"Nb(acac)(OEt)4": {"search": "The learned potential OrbMol-v2 relaxed 64 shaken starts, with any groups turned, and no other isomer tried. DFT relaxed the shape that it has in the crystal's start, and the potential's lowest. The second ended lower, by 1.4 kJ/mol.", "ligand_atoms_at_bonding_distance": "Nb has 6 O", "dipole_D": 3.97, "structure_Å": "Nb 0.064 0.719 -0.124; O -1.167 -0.789 -1.078; O 0.604 -1.055 1.018; O -1.375 0.805 1.143; O 1.382 0.092 -1.370; O -0.730 2.052 -1.223; O 1.350 1.713 0.862; C -0.638 -2.826 0.029; C -1.320 -2.053 -0.928; C 0.277 -2.294 0.952; C -2.310 -2.702 -1.859; C 0.941 -3.194 1.961; C -1.690 -0.026 3.390; C 3.170 -1.548 -1.367; C -2.754 2.029 -2.553; C -2.218 0.023 1.962; C 1.911 -1.023 -2.049; C -2.011 2.641 -1.374; C 3.194 0.955 2.240; C 2.757 1.754 1.021; H -0.843 -3.895 0.066; H -2.381 -3.787 -1.708; H -2.020 -2.494 -2.901; H -3.301 -2.247 -1.706; H 0.635 -4.242 1.854; H 0.698 -2.844 2.976; H 2.035 -3.121 1.852; H -2.354 -0.636 4.024; H -1.635 0.987 3.814; H -0.680 -0.462 3.409; H 3.949 -0.771 -1.345; H 3.564 -2.421 -1.911; H 2.952 -1.847 -0.331; H -2.186 2.172 -3.484; H -3.741 2.506 -2.668; H -2.896 0.950 -2.395; H -3.231 0.467 1.943; H -2.298 -0.998 1.543; H 1.145 -1.820 -2.105; H 2.141 -0.714 -3.086; H -2.579 2.499 -0.435; H -1.867 3.727 -1.525; H 4.288 1.008 2.357; H 2.898 -0.099 2.131; H 2.724 1.354 3.151; H 3.229 1.355 0.102; H 3.055 2.813 1.123"}}}, "run_times": ["r²SCAN single point on a molecule, to choose its spin, in VASP, 2 runs (47 atoms): 112 to 224 s each on 16 vCPUs (AMD EPYC).", "rev-vdW-DF2 relaxation of a crystal and its cell in VASP (188 atoms): 4,729 s on 16 vCPUs (AMD EPYC).", "single points on a crystal, up to r²SCAN+rVV10, in VASP (188 atoms): 1,200 s on 16 vCPUs (AMD EPYC).", "single points on a crystal, up to PBE0, in VASP (188 atoms): 5,828 s on 32 vCPUs (AMD EPYC).", "rev-vdW-DF2 single point on a molecule in its crystal's shape, in VASP (47 atoms): 156 s on 16 vCPUs (AMD EPYC).", "a search of a molecule's shapes, with the learned potential OrbMol-v2 (47 atoms): 407 s on 8 vCPUs (AMD EPYC).", "rev-vdW-DF2 relaxation of a molecule in VASP, 2 runs (47 atoms): 1,404 to 4,443 s each on 16 vCPUs (AMD EPYC, Intel Xeon).", "single points on a molecule, up to r²SCAN+rVV10, in VASP (47 atoms): 645 s on 16 vCPUs (AMD EPYC).", "single points on a molecule, up to PBE0, in VASP (47 atoms): 253 s on 16 vCPUs (AMD EPYC)."]}